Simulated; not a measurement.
{"formula": "Tb2Ti2O7", "space_group": "Fd-3m", "property": "electronic permittivity and Born charges", "method": {"name": "HSE06 perturbation theory, with the ions held, on the structure from r²SCAN", "program": "our DFT code", "known_error": "In our tests of HSE06 on 19 crystals without moments, the electronic permittivity was typically 2% from the measured one, and at worst 35% too low, but no tested crystal had 4f in the core."}, "notes": ["The indices and the reflectance, at normal incidence, hold well below the gap and above the vibrations, and the polarisability is by Clausius and Mossotti's relation.", "Tensors have x along a and y in the plane of a and b, and a Born tensor is that of the atom at its site's listed position, with a row for each direction of the field. An element's sites are numbered in the structure's order.", "The structure's stability wasn't tested in HSE06.", "The remaining notes are on the crystal's structure and ground state.", "A real form can lie above another if it is made at high pressure or temperature. DFT can also misrank two forms, as r²SCAN puts rutile above anatase, and hcp Co above bcc.", "Tb is calculated as trivalent, with its 4f electrons held in the core, so their moment and levels are left out. Its PAW file is pslibrary's, regenerated with an added f projector that was set by agreement with VASP.", "Tb's filled 4f level can really lie above the anions' bands, and narrow the gap greatly.", "The gap in r²SCAN is usually too narrow, unless a real 4f level lies inside it."], "structure": {"origin_choice": 2, "cell": {"a": 10.119}, "sites": [["Tb", "16c", 0, 0, 0], ["Ti", "16d", 0.5, 0.5, 0.5], ["O", "8a", 0.125, 0.125, 0.125], ["O", "48f", 0.4208, 0.125, 0.125]], "relaxed_in": "r²SCAN", "starting_structure": "a calculated one from the Materials Project"}, "values": {"electronic_permittivity": 4.91, "refractive_index": 2.22, "principal_refractive_indices": [2.216, 2.216, 2.216], "birefringence": 0.0, "reflectance_below_the_gap": 0.143, "electronic_polarisability_Å3_per_formula_unit": 17.5, "electronic_permittivity_tensor": [[4.91, 0, 0], [0, 4.91, 0], [0, 0, 4.91]], "born_charges_e": [{"site": "Tb", "mean": 3.99, "tensor": [[3.99, 0.04, 0.04], [0.04, 3.99, 0.04], [0.04, 0.04, 3.99]]}, {"site": "Ti", "mean": 6.23, "tensor": [[6.23, -0.12, -0.12], [-0.12, 6.23, -0.12], [-0.12, -0.12, 6.23]]}, {"site": "O1", "mean": -2.69}, {"site": "O2", "mean": -2.96, "tensor": [[-2.39, 0, 0], [0, -3.24, -1.4], [0, -1.4, -3.24]]}]}, "ground_state": {"method": "r²SCAN", "program": "our DFT code", "energy_above_hull_meV_per_atom": 16, "magnetic_order_without_4f_moments": "none"}, "notes_on_the_results": {"notes": ["The remaining notes are on the crystal's structure and ground state.", "The crystal lies 16 meV per atom above another structure of this formula, one from the Materials Project in space group P2_1."]}, "run_times": {"this_property": ["Our DFT code, HSE06 single point (22 atoms, 2×2×2 k-mesh): 24 s on 16 vCPUs (AMD EPYC).", "Our DFT code, HSE06 DFPT permittivity and Born charges with their ground state (22 atoms, 2×2×2 k-mesh, 4×4×4 k-mesh for the field's response in a reduced basis, 2×2×2 k-mesh for the exact exchange in that response): 11 min on 16 vCPUs (AMD EPYC).", "Together these used 2.9 vCPU-hours."]}}